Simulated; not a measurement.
{"formula": "Ba3Sr3Ca", "space_group": "P6_3/m", "property": "relaxed structure and formation energy", "method": {"name": "r²SCAN", "program": "dft", "known_error": "On alloys and other crystals with few anions or none in our tests, it missed measured formation enthalpies by 0.05 eV per atom and volumes by 1.5% on average. Its competing phases and elements may have used one too. Put on one zero, their energies agreed within 0.13 meV per atom in nine of ten, but about one magnetic run in fifty ended in another state."}, "notes": ["A learned potential took the relaxation's first steps, and DFT finished it. No distortion of lower symmetry was looked for, except any that an order of spins or orbitals brings, so the crystal may be unstable against one.", "The hull is built from a list of measured and predicted phases of these elements, in the same method. Most of those were relaxed by a learned potential and then loosely by DFT, which in a few left the potential's cell as it was.", "The states at the Fermi level are averaged over about 0.1 eV.", "The formation energy is relative to bcc Ba, fcc Sr (ferromagnetic in r²SCAN, unlike the real metal; the moments lower that metal by about 8 meV per Sr atom) and fcc Ca.", "Our list of phases has no other structure of this formula, so none was compared."], "caution": "Some of these results are doubtful; see the notes after them.", "values": {"formation_energy_eV_per_atom": -0.036, "energy_above_hull_meV_per_atom": 0, "cohesive_energy_eV_per_atom": 1.98, "band_gap_eV": 0.0, "states_at_fermi_level_per_eV_per_atom": 0.36, "unenhanced_sommerfeld_coefficient_mJ_per_K2_per_mol_of_atoms": 0.86, "density_g_per_cm3": 2.91, "volume_Å3_per_atom": 58.21, "magnetic_order": "ferromagnetic", "kind_of_order_is_decided_in_this_method": false, "net_moment_μB_per_formula_unit": 0.05, "dimensions_of_bonding": 3, "is_polar": false, "nearest_neighbours_Å": {"Ba–Ca": 4.25, "Sr–Sr": 4.26}, "neighbours": {"Ba": "1 Ca at 4.25 Å, 5 Sr at 4.27 to 4.55 Å and 6 Ba (4 at 4.38 and 2 at 4.55 Å) [anticuboctahedron]", "Sr": "4 Sr (2 at 4.26 and 2 at 4.29 Å), 5 Ba at 4.27 to 4.55 Å and 3 Ca (2 at 4.28 and 1 at 4.41 Å) [anticuboctahedron]", "Ca": "3 Ba at 4.25 Å and 9 Sr (6 at 4.28 and 3 at 4.41 Å) [anticuboctahedron]"}, "lowest_mixture_of_other_formulas": [{"formula": "Sr2Ca", "space_group": "P-3m1", "share_of_atoms": 0.429, "formation_energy_eV_per_atom": -0.01, "structure_is_from": "our own calculations"}, {"formula": "Ba13Sr2", "space_group": "P-1", "share_of_atoms": 0.39, "formation_energy_eV_per_atom": -0.022, "structure_is_from": "Alexandria"}, {"formula": "BaSr", "space_group": "C2/m", "share_of_atoms": 0.182, "formation_energy_eV_per_atom": -0.016, "structure_is_by_analogy": true}], "energy_above_that_mixture_meV_per_atom": -20}, "structure": {"cell": {"a": 11.593, "c": 7.002}, "sites": [["Ba", "6h", 0.0583, 0.2502, 0.25], ["Sr", "6h", 0.4867, 0.3871, 0.25], ["Ca", "2c", "1/3", "2/3", 0.25]], "relaxed_in": "r²SCAN", "before_relaxation": {"source": "a calculated one from the Alexandria database", "space_group": "P6_3/m", "cell": {"a": 11.379, "c": 7.032}, "sites": [["Ba", "6h", 0.0576, 0.248, 0.25], ["Sr", "6h", 0.4856, 0.387, 0.25], ["Ca", "2c", "1/3", "2/3", 0.25]]}}, "notes_on_the_results": {"notes": ["A rougher run with slight opposed spins ended close enough in energy to parallel spins that those may not be the lowest, so the kind of order isn't decided.", "The relaxed crystal is itself among the listed phases, one from Alexandria.", "DFT often gives a metal weak moments that the real one lacks, so this one's may not be real."]}, "run_times": {"relaxation_and_ground_state": ["The learned potential PET-MAD, first guess at the structure, which DFT may not use (14 atoms): 16 s on 4 vCPUs (AMD EPYC).", "r²SCAN single point, 5 runs (14 atoms): from 9 s (45 k-points, light settings) to 2.5 min (45 k-points, spin-polarised, light settings) on 4 vCPUs (AMD EPYC), summing to 5.8 min.", "r²SCAN single point, 4 runs (spin-polarised, light settings): from 19 s (14 atoms, 54 k-points) to 96 s (28 atoms, 40 k-points) on 16 vCPUs (AMD EPYC), summing to 3.0 min.", "r²SCAN relaxation, 6 runs: from 16 s (14 atoms, 175 k-points, 2 steps) to 3.7 min (28 atoms, 30 k-points, spin-polarised, 7 steps) on 16 vCPUs (AMD EPYC), summing to 8.1 min.", "r²SCAN single point with band energies, 3 runs (14 atoms, 175 k-points, spin-polarised): from 26 s (bands at 18 k-points) to 66 s (bands at 48 k-points) on 16 vCPUs (AMD EPYC), summing to 2.5 min.", "Together these used 4.0 vCPU-hours."]}}